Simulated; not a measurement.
{"formula": "Sr2ZnSi2O7", "space_group": "P-42_1m", "property": "point defect", "of": {"defect": "Al on Zn's site"}, "method": {"name": "r²SCAN supercell at one k-point, searched from several starting structures in PBEsol, relaxed in VASP, given its energies by single points in our DFT code, corrected for its size, and set against HSE06's band edges", "program": "VASP 6.6.1 for the supercells' structures, with our DFT code for their energies, our DFT code for the band edges and the permittivity, and pydefect 0.10.1 for the correction", "known_error": "Twenty donors' levels were 0.15 eV from measured ones on average, but the seven deeper than 0.1 eV were 0.4 off and the worst 1.4; formation energies were 0.5 eV off for Schottky and Frenkel pairs, nearly all in halides, and a like calculation of neutral oxygen vacancies was 0.8 eV off. All those tests but the oxygen vacancies' had VASP's energies for the supercells, and not our DFT code's. The cells weren't relaxed again in our DFT code, which would usually change the energies only slightly."}, "notes": ["Charges from +1 to −1 were calculated, in a supercell of 48 atoms whose images lie 9.5 Å apart. There, at one mean-value k-point, away from Γ, VASP relaxed eleven defect structures with PBEsol, and then, with r²SCAN, the best at each charge that the defect held. A relaxation stops, often at its first step in the second functional, once it is predicted to gain under 4 meV more in the first or 8 meV in the second, and that gain is counted. One that runs out of steps may have up to 50 meV left. The size correction (after Kumagai and Oba) uses a static permittivity of 6.9 to 8.8 by axis.", "The remaining notes are on the crystal's structure and ground state.", "The gap in r²SCAN is typically 20 to 30% too narrow, by our tests."], "caution": "Some of these results are doubtful; see the notes after them.", "structure": {"cell": {"a": 8.002, "c": 5.169}, "sites": [["Sr", "4e", 0.1655, 0.6655, 0.4931], ["Zn", "2a", 0, 0, 0], ["Si", "4e", 0.3613, 0.8613, 0.0529], ["O", "2c", 0, 0.5, 0.8393], ["O", "4e", 0.3603, 0.8603, 0.7432], ["O", "8f", 0.0799, 0.1903, 0.8012]], "relaxed_in": "r²SCAN", "starting_structure": "a calculated one from the Materials Project"}, "values": {"host_band_gap_eV": 5.81, "stable_charges": [1, -1], "transition_levels": [{"charges": "+1/-1", "above_valence_band_eV": 5.61, "below_conduction_band_eV": 0.2}], "formation_energy_with_fermi_level_at_valence_band_top_eV": {"+1": -3.68, "-1": 7.55}, "formation_energy_with_fermi_level_in_mid_gap_eV": -0.78, "growth_for_these_energies": {"favours_the_defect": "most", "chemical_potentials_from_elements_at_0_K_eV": {"Al": -3.06, "Zn": 0.0}, "in_equilibrium_with": ["elemental Zn", "solid SrSiO₃ from the Materials Project", "solid ZnAl₂O₄ from the Materials Project"]}}, "ground_state": {"method": "r²SCAN", "program": "our DFT code", "energy_above_hull_meV_per_atom": 0, "magnetic_order": "none"}, "notes_on_the_results": {"notes": ["Aligned by the mean electrostatic potential, HSE06's valence-band top lies 0.91 eV below r²SCAN's, and its conduction-band bottom 0.31 eV above r²SCAN's, whose gap is 4.59 eV with the supercell's settings. Unless it is said below, a deep level stays put while those edges move, so its depth changes by that edge's shift.", "The formation energies and levels are from single points in our DFT code with r²SCAN, at the same k-point, on the structures that VASP relaxed: the perfect cell's and the defect's at charges of +1 and −1. The elements' energies are our DFT code's too, as the chemical potentials are. The structures, the spins and the orbitals that decide which states count are VASP's. So are r²SCAN's own gap and band edges above.", "The level (+1/−1) takes more than one electron at once (negative U), and there the charge 0 lies 0.10 eV higher by a hydrogen-like estimate.", "At a charge of +1, it has 4 O at 1.77 Å, where Zn had 4 O at 1.95 Å. At a charge of −1, it has 4 O at 1.74 to 1.90 Å, where Zn had 4 O at 1.95 Å, and lies 0.3 Å off the site, and one O atom has moved 1.3 Å off its site.", "At a charge of −1 the extra electrons spread widely from each of the search's usual starting structures that settled in PBEsol, whose conduction band lies too low. So four distorted starting structures were relaxed again at a k-point where that band lies 0.88 eV higher. The lowest structure that kept those electrons localised was relaxed in r²SCAN at the usual k-point, and kept them there too.", "O₂ is taken as no richer than at 1000 K and 1 bar, and all else is at 0 K. With the Fermi level less than 3.68 eV above the valence-band top its energy is below zero, so it would form until it had pushed the Fermi level back.", "Only the nearest neighbours are listed, so longer bonds may be left out. HSE06 often makes so wide a gap too narrow, by a few tenths of an eV or, in the widest, by over 2 eV, so levels may lie further from one edge or both than is given, and one just inside the true gap may be missed. The edges' error also passes into the formation energies of charged states, and of those with a shallow or localised carrier."]}, "run_times": {"this_property": ["Our DFT code, r²SCAN single point, 4 runs: from 7 s (24 atoms, 24 k-points) to 27 s (48 atoms, 1 k-point, charged cell) on 4 vCPUs, summing to 87 s.", "Our DFT code, HSE06 single point (24 atoms, 16 k-points): 37 s on 16 vCPUs (Intel Xeon).", "Our DFT code, r²SCAN single point with band energies (24 atoms, 54 k-points, bands at 4 k-points): 20 s on 4 vCPUs (Intel Xeon).", "Our DFT code, r²SCAN DFPT Γ-point phonons, permittivity and Born charges with their ground state (24 atoms, 24 k-points, further k-points of its own for the field's response): 2.5 min on 4 vCPUs (Intel Xeon 6975P-C).", "pydefect, finite-size charge corrections, 11 runs: 1 to 3 s each on 4 vCPUs (AMD EPYC), summing to 25 s.", "Its runs, timed or not, include those on the perfect crystal, and any on an element, but not those behind its hull of competing phases."]}}